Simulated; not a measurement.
{"formula": "TbCrO4", "space_group": "I4_1/a", "property": "band gap and magnetic moments under pressure", "method": {"name": "r²SCAN+U (U = 1 eV on Cr), from cells of slightly less and more volume with the shape and atoms relaxed, at 0 K", "program": "our DFT code", "known_error": "In our tests of r²SCAN on nine mostly stiff crystals without moments, the gap's dE/d ln V was on average 1.0 eV from the measured one and its dE/dP 7 meV per GPa, though a soft crystal's error per GPa can be many times that, and those tests say nothing of a magnet's slopes; none of those tests used our PAW files with 4f in the core."}, "notes": ["With 4f held in the core, the band edges are those of the other electrons, and the real crystal may have a 4f level between them.", "The remaining notes are on the crystal's structure and ground state.", "A real form can lie above another if it is made at high pressure or temperature. DFT can also misrank two forms, as r²SCAN puts rutile above anatase, and hcp Co above bcc.", "Tb is calculated as trivalent, with its 4f electrons held in the core, so their moment and levels are left out. Its PAW file is pslibrary's, regenerated with an added f projector that was set by agreement with VASP.", "Tb's filled 4f level can really lie above the anions' bands, and narrow the gap greatly.", "r²SCAN+U can choose the wrong magnetic order, or give one to a crystal that really has none."], "caution": "Some of these results are doubtful; see the notes after them.", "values": {"gap_slope_with_pressure_meV_per_GPa": -2.7, "gap_slope_with_log_volume_eV": 0.42, "least_direct_gap_slope_with_log_volume_eV": 0.06, "log_moment_slope_with_log_volume": 0.31, "hydrostatic_bulk_modulus_GPa": 159}, "structure": {"origin_choice": 2, "cell": {"a": 5.014, "c": 11.286}, "sites": [["Tb", "4a", 0, 0.25, 0.125], ["Cr", "4b", 0, 0.25, 0.625], ["O", "16f", 0.1412, 0.0065, 0.2977]], "relaxed_in": "r²SCAN+U (U = 1 eV on Cr)", "starting_structure": "a calculated one from the Materials Project"}, "ground_state": {"method": "r²SCAN+U", "program": "our DFT code", "energy_above_hull_meV_per_atom": 10, "band_gap_eV": 0.47, "magnetic_order_without_4f_moments": "antiferromagnetic", "kind_of_order_is_decided_in_this_method": false}, "notes_on_the_results": {"notes": ["With 2% less and more volume (steps of 0.02 in ln V), and the shape and atoms relaxed, in the same magnetic order, the pressure changes by +3.34 and −3.03 GPa, which is a bulk modulus of 159 GPa. Each 1% of volume changes a by 0.28% and c by 0.44%.", "The r²SCAN+U gap changes by −9 meV when squeezed and by +8 meV when stretched, so dE/d ln V is 0.42 eV and dE/dP is −2.7 meV per GPa.", "The least direct gap changes by −1 meV when squeezed and by +1 meV when stretched, so its dE/d ln V is 0.06 eV and its dE/dP is −0.4 meV per GPa.", "The integral of the spin density's size, which is 0.21 μB per atom, changes by −0.64% when squeezed and by +0.62% when stretched, so d ln m/d ln V is 0.31.", "A slope of under 1 eV in the volume is within the method's error, so even its sign is unsure.", "The remaining notes are on the crystal's structure and ground state.", "The crystal lies 10 meV per atom above another structure of this formula, a measured one (COD 1008092) in space group I4_1/amd.", "The magnetic order is undecided, since the lowest states are too close to rank with confidence.", "The gap depends on the order: in r²SCAN+U and on the same k-points, another state, with a net moment of 1.0 μB per formula unit, has a gap that is 0.23 eV narrower.", "In our tests on oxides of tetravalent or pentavalent Cr, so narrow a gap in r²SCAN with a U was typically a quarter of HSE06's. So it may be several times too narrow, though the only one that we could set against measurement was too wide."]}, "run_times": {"this_property": ["Our DFT code, r²SCAN+U relaxation in a fixed cell, 5 runs (12 atoms, 256 k-points, spin-polarised): from 13 s (1 step) to 23 s (3 steps) on 16 vCPUs (AMD EPYC), summing to 97 s.", "Our DFT code, r²SCAN+U single point with band energies, 3 runs (12 atoms, 256 k-points, bands at 25 k-points, spin-polarised): 9 to 12 s each on 16 vCPUs (AMD EPYC), summing to 33 s.", "Together these used 35 vCPU-minutes."]}}